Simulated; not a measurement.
{"material": "Bi₂Te₂Se on MoS₂", "family": "stacked monolayers of unlike semiconductors", "design": {"first": "MoS2", "second": "Bi2Te2Se"}, "what": "The band offsets of one monolayer on another. The barrier for an electron is the second sheet's conduction edge less the first's, and for a hole the first's valence edge less the second's. Where a sheet's two faces are of different elements, the one named last faces the other sheet. A polar sheet's free structure may be given either way up. No sheet's stability was tested. Structures are Cartesian, in Å.", "method": "The programs are VASP 6.6.1 (our patched build r9) and our DFT code, both without spin polarisation. Each free sheet is relaxed in r²SCAN+rVV10 in VASP, within its structure type, after a rough relaxation in PBEsol. Its band edges against the vacuum are from HSE06 in VASP, plus a shift by spin–orbit coupling. Its r²SCAN edges, which are given for comparison, are also VASP's, without the coupling. For MoS₂, the spin–orbit shift is from r²SCAN in VASP. For Bi₂Te₂Se, the spin–orbit shift is the difference between HSE06's bands with and without the coupling, in our DFT code. That sheet's bands are then interpolated onto a finer k-mesh, with the help of r²SCAN's bands with the coupling, also from our DFT code. A slightly strained common cell gives the spacing, the binding and the dipole that joining makes, which is added to the offsets. The stack is relaxed in r²SCAN+rVV10 in VASP, with no dipole correction. Its binding and dipole are from single points in r²SCAN+rVV10 in our DFT code, with a dipole correction and without spin–orbit coupling. The common cell stands for a twisted or incommensurate stack, on which the spacing and binding depend. The sheets' mixing of states and screening of each other are left out, as are excitons, and an alloy is one ordered cell. The check against measurements used only VASP, with spin–orbit shifts from r²SCAN, so the steps in our DFT code are untested against measurement.", "check_against_measurements": {"summary": "No barrier for electrons was scored against a measurement in this family. Five between dichalcogenides of Mo, W or Pt were missed by 0.07 eV on average (Baranowski 2017, Li 2021, Catanzaro 2023, Zhao 2024, Zhang 2025). The one that was found for another sheet, from MoS₂ into BN, is converted from two measurements for holes that disagree (Xing 2020, Huberich 2026), and the calculation is 1.3 eV under their mean. The barrier for holes failed its check, mostly through doubtful measurements that it missed by up to 2.8 eV, as from WSe₂ into SnS₂ (Zribi 2019). It was 0.4 to 0.5 eV too small into BN from three dichalcogenides (Ulstrup 2019, Sushko 2020, Magorrian 2022), and 0.4 too large from MoSe₂ into PbI₂ (Xiao 2020). From WS₂ into GaS it is 0.97 eV, against 0.58 for stoichiometric GaS and 0.92 for a sulphur-poor film (Lu 2021). The least change below is a guess from those misses. No binding energy was checked.", "properties": {"barrier for electrons": {"bar": "unchecked", "least_change_taken_as_resolved": "0.6 eV"}}, "failed": {"barrier for holes": "an error in a change of 1.12 eV, against a bar of 0.35 and 1.07 for predicting no change, mostly through three doubtful measurements among nine"}}, "caution": "Some of these results are doubtful; see the notes after them.", "first": {"name": "MoS2", "formula": "MoS2", "structure_type": "trigonal prisms, like MoS₂", "edges_against_the_facing_vacuum_eV": {"r2SCAN": {"valence": -6.111, "conduction": -4.344}, "HSE06": {"valence": -6.361, "conduction": -4.207}, "HSE06_with_spin_orbit_shift": {"valence": -6.286, "conduction": -4.212}}, "edges_in_this_cell's_zone": ["K", "K"], "gap_eV": 2.074, "least_direct_gap_eV": 2.074, "vacuum_rise_from_far_to_facing_side_eV": 0.0, "before_relaxing": {"symbols": ["S", "Mo", "S"], "cell": [[3.1571, 0.0, 0.0], [-1.57855, 2.734129, 0.0], [0.0, 0.0, 17.153204]], "positions": [[-0.0, 1.822753, 7.0], [0.0, 0.0, 8.576602], [-0.0, 1.822753, 10.153204]]}, "relaxed": {"symbols": ["S", "Mo", "S"], "cell": [[3.174149, 0.0, 0.0], [-1.587075, 2.748894, 0.0], [0.0, 0.0, 17.111484]], "positions": [[-0.0, 1.832596, 7.0], [-0.0, 0.0, 8.555742], [-0.0, 1.832596, 10.111484]]}}, "second": {"name": "Bi2Te2Se", "formula": "Bi2Te2Se", "structure_type": "five planes, like Bi₂Te₃", "edges_against_the_facing_vacuum_eV": {"r2SCAN": {"valence": -5.644, "conduction": -4.463}, "HSE06": {"valence": -5.813, "conduction": -4.451}, "HSE06_with_spin_orbit_shift": {"valence": -5.609, "conduction": -5.103}}, "edges_in_this_cell's_zone": ["0.14 Å⁻¹ from Γ", "Γ"], "gap_eV": 0.506, "least_direct_gap_eV": 0.747, "vacuum_rise_from_far_to_facing_side_eV": 0.0, "before_relaxing": {"symbols": ["Te", "Bi", "Se", "Bi", "Te"], "cell": [[4.5, 0.0, 0.0], [-2.25, 3.897114, 0.0], [0.0, 0.0, 19.19308]], "positions": [[0.0, 0.0, 7.0], [0.0, 2.598076, 8.5], [2.25, 1.299038, 9.59654], [0.0, 0.0, 10.69308], [0.0, 2.598076, 12.19308]]}, "relaxed": {"symbols": ["Te", "Bi", "Se", "Bi", "Te"], "cell": [[4.287766, 0.0, 0.0], [-2.143883, 3.713314, 0.0], [0.0, 0.0, 21.246226]], "positions": [[0.0, 0.0, 7.0], [0.0, 2.475543, 8.760946], [2.143883, 1.237771, 10.623113], [-0.0, 0.0, 12.48528], [0.0, 2.475543, 14.246226]]}}, "alignment": "type I, with both carriers lowest in Bi₂Te₂Se", "barriers_from_first_into_second_eV": {"electron": -0.972, "hole": -0.595}, "stack": {"principal_strains": [[0.0106, 0.0106], [-0.0103, -0.0103]], "spacing_A": 3.511, "rigid_binding_meV_per_A2": 15.18, "rise_of_second_sheet_by_the_dipole_eV": -0.081, "before_relaxing": {"symbols": ["S", "Mo", "S", "S", "Mo", "S", "S", "Mo", "S", "S", "Mo", "S", "S", "Mo", "S", "S", "Mo", "S", "S", "Mo", "S", "Te", "Bi", "Se", "Bi", "Te", "Te", "Bi", "Se", "Bi", "Te", "Te", "Bi", "Se", "Bi", "Te", "Te", "Bi", "Se", "Bi", "Te"], "cell": [[8.487235, 0.0, 0.0], [-4.243616, 7.350161, 0.0], [0.0, 0.0, 27.84971]], "positions": [[3.637386, 0.700016, 7.0], [5.45608, 1.050023, 8.555742], [3.637386, 0.700016, 10.111484], [3.031156, 3.850085, 7.0], [4.849849, 4.200092, 8.555742], [3.031156, 3.850085, 10.111484], [0.606231, 1.750039, 7.0], [2.424924, 2.100046, 8.555742], [0.606231, 1.750039, 10.111484], [2.424925, 7.000154, 7.0], [0.0, 0.0, 8.555742], [2.424925, 7.000154, 10.111484], [1e-06, 4.900108, 7.0], [1.818694, 5.250115, 8.555742], [1e-06, 4.900108, 10.111484], [6.062311, 2.800062, 7.0], [-0.606231, 3.150069, 8.555742], [6.062311, 2.800062, 10.111484], [-3.031154, 5.950131, 7.0], [-1.212461, 6.300138, 8.555742], [-3.031154, 5.950131, 10.111484], [-1.811808, 3.84508, 20.84971], [0.310001, 2.620053, 19.088764], [6.675426, 1.395027, 17.226597], [-1.811808, 3.84508, 15.36443], [0.310001, 2.620053, 13.603484], [2.431809, 3.84508, 20.84971], [4.553618, 2.620053, 19.088764], [2.431809, 1.395027, 17.226597], [2.431809, 3.84508, 15.36443], [4.553618, 2.620053, 13.603484], [0.31, 0.17, 20.84971], [-1.811808, 6.295134, 19.088764], [4.553618, 5.070107, 17.226597], [0.31, 0.17, 15.36443], [-1.811808, 6.295134, 13.603484], [4.553617, 0.17, 20.84971], [2.43181, 6.295134, 19.088764], [0.31, 5.070107, 17.226597], [4.553617, 0.17, 15.36443], [2.43181, 6.295134, 13.603484]]}, "relaxed": {"symbols": ["S", "Mo", "S", "S", "Mo", "S", "S", "Mo", "S", "S", "Mo", "S", "S", "Mo", "S", "S", "Mo", "S", "S", "Mo", "S", "Te", "Bi", "Se", "Bi", "Te", "Te", "Bi", "Se", "Bi", "Te", "Te", "Bi", "Se", "Bi", "Te", "Te", "Bi", "Se", "Bi", "Te"], "cell": [[8.487235, 0.0, 0.0], [-4.243616, 7.350161, 0.0], [0.0, 0.0, 27.907512]], "positions": [[3.635469, 0.700107, 7.007553], [5.454497, 1.053138, 8.548981], [3.638092, 0.701132, 10.104764], [3.03224, 3.849347, 7.008092], [4.849228, 4.198613, 8.554094], [3.029635, 3.851269, 10.105199], [0.608603, 1.751069, 7.001635], [2.426588, 2.099658, 8.553191], [0.608732, 1.739264, 10.088231], [2.422201, 7.000321, 7.0], [-1.1e-05, -0.001636, 8.540855], [2.426628, 7.009386, 10.083365], [-0.000569, 4.901245, 7.008988], [1.818233, 5.250775, 8.553015], [0.000898, 4.90017, 10.106651], [6.062613, 2.801829, 7.005661], [-0.603973, 3.149668, 8.552377], [6.067703, 2.799904, 10.100228], [-3.029664, 5.946708, 7.00401], [-1.213947, 6.299911, 8.556905], [-3.041002, 5.949707, 10.096023], [-1.811864, 3.84419, 20.907065], [0.309056, 2.619617, 19.128283], [6.677738, 1.396171, 17.258087], [-1.810724, 3.845331, 15.390325], [0.305864, 2.630514, 13.611073], [2.432268, 3.845125, 20.907001], [4.55403, 2.619871, 19.130018], [2.430963, 1.390459, 17.259055], [2.432866, 3.845492, 15.394262], [4.549704, 2.620039, 13.601994], [0.309667, 0.169917, 20.907512], [-1.811528, 6.295967, 19.127623], [4.551349, 5.072775, 17.258985], [0.31182, 0.169422, 15.392875], [-1.802518, 6.298057, 13.605014], [4.553377, 0.170346, 20.907108], [2.432936, 6.294852, 19.128436], [0.307664, 5.070488, 17.259574], [4.550947, 0.169944, 15.391616], [2.432089, 6.282846, 13.615389]]}}, "notes_on_the_results": {"warnings": ["One barrier is too near zero for this method to settle the type of alignment."]}, "run_times": ["HSE06 bands of a free sheet in our DFT code, on 12×12 k-points (5 atoms): 20 s on 16 vCPUs (Intel Xeon).", "HSE06 bands of a free sheet with spin–orbit coupling in our DFT code, on 12×12 k-points (5 atoms): 940 s on 16 vCPUs (Intel Xeon).", "r²SCAN bands of a free sheet with spin–orbit coupling in our DFT code, on 24×24 k-points (5 atoms): 44 s on 16 vCPUs (AMD EPYC).", "single point in r²SCAN+rVV10, in our DFT code, 3 runs (20 to 41 atoms): 16 to 55 s each on 8 vCPUs (AMD EPYC, Intel Xeon)."]}